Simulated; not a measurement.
{"formula": "Rb2NpF8", "space_group": "I4/mmm", "property": "relaxed structure and formation energy", "method": {"name": "r²SCAN+U (U = 1 eV on Np)", "program": "dft", "known_error": "On 18 oxides and halides of Np and Pu in our tests, each left out of the fit of its elements' energies, it missed measured formation enthalpies by 0.04 eV per atom on average, but, partly against estimated enthalpies, it put some halides 0.05 to 0.27 too low."}, "notes": ["A learned potential took the relaxation's first steps, and DFT finished it. No distortion of lower symmetry was looked for, except any that an order of spins or orbitals brings, so the crystal may be unstable against one.", "The values with spin–orbit coupling rest on a further run, with no atom moved and the spins started along c. All the others leave it out.", "The hull is built from a list of measured and predicted phases of these elements, in the same method. Most of those were relaxed by a learned potential and then loosely by DFT, which in a few left the potential's cell as it was.", "The energies of the metals with a U, and of O₂, F₂ and Cl₂, each have a shift that is fitted to measured formation enthalpies.", "In our tests on halides, partly against estimated enthalpies, the method favoured trivalent Np too much, by up to 0.25 eV per atom, which bears on the energy above the hull.", "The formation energy is relative to bcc Rb, Np's fitted energy and F₂'s fitted energy.", "Our list of phases has no other structure of this formula, so none was compared.", "The moments on neptunium are the spins alone, without the orbital moment, which opposes the spin and is usually as large or larger. The real moments on neptunium, and their order, may be quite different, or they may vanish.", "Neptunium has no stable isotope, so this crystal is radioactive.", "The formation energy isn't corrected for spin–orbit coupling.", "In our tests on NpO₂ and PuO₂, the gap in r²SCAN+U was 0.9 to 1.4 eV too narrow (against the measured gaps in McCleskey et al., J. Appl. Phys. 113, 013515, 2013).", "With spin–orbit coupling a gap in r²SCAN+U is usually too narrow, so it needn't be nearer the real one than the gap without.", "r²SCAN+U can choose the wrong magnetic order, or give one to a crystal that really has none."], "caution": "Some of these results are doubtful; see the notes after them.", "values": {"formation_energy_eV_per_atom": -3.131, "energy_above_hull_meV_per_atom": 0, "band_gap_eV": 1.47, "gap_is_direct": true, "least_direct_gap_eV": 1.47, "density_g_per_cm3": 3.85, "volume_Å3_per_atom": 21.96, "magnetic_order": "ferromagnetic", "kind_of_order_is_decided_in_this_method": false, "net_moment_μB_per_formula_unit": 1.0, "band_gap_with_spin_orbit_eV": 1.28, "dimensions_of_bonding": 3, "is_polar": false, "nearest_neighbours_Å": {"Np–F": 2.12, "Rb–F": 2.86}, "neighbours": {"Rb": "8 F at 2.86 Å", "Np": "8 F at 2.12 Å [NpF₈ cube]", "F": "1 Np at 2.12 Å and 2 Rb at 2.86 Å"}, "lowest_mixture_of_other_formulas": [{"formula": "Rb3NpF8", "space_group": "I4/mmm", "share_of_atoms": 0.623, "formation_energy_eV_per_atom": -3.351, "structure_is_from": "Alexandria"}, {"formula": "NpF6", "space_group": "Pnma", "share_of_atoms": 0.273, "formation_energy_eV_per_atom": -3.188, "structure_is_from": "the Materials Project"}, {"formula": "RbF3", "space_group": "R-3m", "share_of_atoms": 0.104, "formation_energy_eV_per_atom": -1.577, "structure_is_from": "our own calculations"}], "energy_above_that_mixture_meV_per_atom": -9}, "structure": {"cell": {"a": 6.646, "c": 10.94}, "sites": [["Rb", "4d", 0, 0.5, 0.25], ["Np", "2a", 0, 0, 0], ["F", "16m", 0.184, 0.184, 0.1115]], "relaxed_in": "r²SCAN+U (U = 1 eV on Np)", "before_relaxation": {"source": "a calculated one, made by putting other elements into a structure from the Materials Project or the Crystallography Open Database and relaxing it with the learned potential PET-OMat", "space_group": "I4/mmm", "cell": {"a": 6.737, "c": 11.118}, "sites": [["Rb", "4d", 0, 0.5, 0.25], ["Np", "2a", 0, 0, 0], ["F", "16m", 0.183, 0.183, 0.1112]]}}, "notes_on_the_results": {"notes": ["The lowest orders that were compared lie within 1 meV per magnetic atom of each other, so in this method the crystal would order only below about 10 K, if at all, unless other pairs of spins couple more strongly.", "The relaxed crystal is itself among the listed phases, one built by analogy with a form of Na₂UF₈.", "The magnetic order is undecided, since the lowest states are too close to rank with confidence.", "The gap depends on the order: in r²SCAN+U and on the same k-points, another state, with opposed spins and no net moment, has a gap that is 0.09 eV wider.", "Occupations of the f shells' natural orbitals, out of 1 for each spin, with U = 1 eV on Np: Np, majority 0.99, 0.27, 0.26, 0.21 × 2, 0.13 × 2 and minority 0.26, 0.19 × 3, 0.11 × 2, 0.08. These 5f orbitals are found without spin–orbit coupling, which would mix them, so the real states are combinations of them.", "The electrons with a U may settle in several states, and this is the lowest that a search found in this cell.", "The band gap is direct, at the zone-boundary point k = (0, 0, 1). Both edges of the gap belong to the majority spin. Here k is in the reciprocal axes of the conventional cell."]}, "run_times": {"relaxation_and_ground_state": ["r²SCAN+U single point, 10 runs: from 13 s (11 atoms, 3×3×3 k-mesh, light settings) to 47 s (11 atoms, 200 k-points, spin-polarised) on 4 vCPUs (Intel Xeon), summing to 4.1 min.", "r²SCAN+U single point, 3 runs (spin-polarised): from 17 s (22 atoms, 32 k-points, light settings) to 23 s (22 atoms, 100 k-points) on 16 vCPUs (Intel Xeon), summing to 63 s.", "r²SCAN+U search for the lowest filling of the orbitals, 2 runs (11 atoms, 16 k-points, spin-polarised, light settings): 9 to 14 s each on 4 vCPUs (Intel Xeon).", "r²SCAN+U relaxation (11 atoms, 36 k-points, spin-polarised, 4 steps): 77 s on 4 vCPUs (Intel Xeon).", "r²SCAN+U single point with band energies, 2 runs (11 atoms, 200 k-points, spin-polarised): 17 s (bands at 50 k-points) and 19 s (bands at 21 k-points) on 16 vCPUs (Intel Xeon).", "r²SCAN+U single point with band energies, 2 runs (11 atoms, spin-polarised): 19 s (3×3×3 k-mesh, bands at 13 k-points) and 55 s (200 k-points, bands at 12 k-points) on 4 vCPUs (Intel Xeon).", "r²SCAN+U+SOC single point with band energies, 2 runs (11 atoms, 3×3×3 k-mesh): 15 s (bands at 13 k-points) and 2.2 min (with a search for the band edges over many further k-points) on 16 vCPUs.", "Together these used 94 vCPU-minutes."]}}